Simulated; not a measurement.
{"formula": "Cs2LiFe3F12", "space_group": "R-3m", "property": "magnetic ordering temperature, exchange couplings and magnons", "method": {"name": "r²SCAN+U (U = 2.5 eV on Fe) fit to collinear orders' energies, with a classical Monte Carlo", "program": "The DFT code and UppASD 6.0.2", "known_error": "On oxides and fluorides with a U it was mostly too low, and came within a quarter of the measured ordering temperature for 7 of 9 in our first test but only 1 of 11 in a second, where it gave 0.1 to 2 times the measured one, and it was far too high for a ferromagnetic iodide."}, "notes": ["These values belong to the calculated collinear order, which may well not be the real one, and another order would have others.", "The couplings are from the energies of collinear orders, with the relaxed crystal held. 14 runs were made, in cells of up to 36 atoms. The k-meshes have 24 to 50 points. The order's distortion, which is averaged out of the structure, is left out of these runs too. It lowers the calculated order, so the model can understate that order's stability and its ordering temperature.", "The model leaves out anisotropy, which can hold a collinear order against a small gain.", "The Curie–Weiss temperature is much rougher than an ordering temperature, and can have the wrong sign where couplings compete.", "A coupling's neighbours are the number of such pairs that an atom of its first site has, on average.", "With the same couplings, quantum spins S would have mean-field and Curie–Weiss temperatures (S + 1)/S times as large as these classical ones.", "With a U the couplings and magnons may still be too strong. Classical spins order too low, which can hide that in the temperature.", "The remaining notes are on the crystal's structure and ground state.", "In our tests on five chlorides and bromides, the gap in r²SCAN with a U was up to 1.5 eV too narrow. We have tested no fluoride, whose gap may be several eV too narrow.", "r²SCAN+U can choose the wrong magnetic order, or give one to a crystal that really has none."], "caution": "Some of these results are doubtful; see the notes after them.", "structure": {"cell": {"a": 7.384, "c": 17.695}, "sites": [["Cs", "6c", 0, 0, 0.3681], ["Li", "3a", 0, 0, 0], ["Fe", "9d", 0.5, 0, 0.5], ["F", "18h", 0.1281, 0.8719, 0.1888], ["F", "18h", 0.1319, 0.8681, 0.9361]], "relaxed_in": "r²SCAN+U (U = 2.5 eV on Fe)", "starting_structure": "a guess, made by putting other elements into another crystal's structure, and relaxing or resizing it with learned potentials"}, "values": {"curie_temperature_K": null, "mean_field_temperature_K": null, "curie_weiss_temperature_K": -257, "model_keeps_the_order": false, "magnon_bandwidth_meV": null, "mean_spins_with_what_they_induce_μB": {"Fe": 5.0}, "chief_couplings": [{"pair": "Fe–Fe", "distance_Å": 3.69, "neighbours": 4, "spins": "67% opposed", "J_meV": -16.1}, {"pair": "Fe–Fe", "distance_Å": 6.27, "neighbours": 4, "spins": "67% opposed", "J_meV": -0.2}, {"pair": "Fe–Fe", "distance_Å": 6.39, "neighbours": 4, "spins": "67% opposed", "J_meV": -0.17}, {"pair": "Fe–Fe", "distance_Å": 7.38, "neighbours": 4, "spins": "parallel", "J_meV": -0.12}]}, "ground_state": {"method": "r²SCAN+U", "program": "dft", "energy_above_hull_meV_per_atom": 0, "magnetic_order": "ferrimagnetic", "kind_of_order_is_decided_in_this_method": false}, "notes_on_the_results": {"notes": ["They are fitted to E = −Σ J e·e over pairs of unit vectors, so a positive J favours parallel spins. There are 7 couplings, out to 7.4 Å, which take in those of longer bonds. Of the couplings, 3 are too small to tell from none, and taken as none. The fit misses the energies by 0.01 meV per spin, where those energies span 44 meV per spin.", "All of one atom's couplings add up to: Fe +21.5 meV. In such a sum each counts as positive where it favours this order. In the model, parallel spins lie 44 meV per spin above this order, with the structure held.", "Cooled in UppASD, the model ends in a spiral or canted state, 5.5 meV per spin below this order. That gain is 33.8% of the cooled state's energy. In that state the Fe–Fe pairs at 3.69 Å that are parallel in this order have a mean cosine of −0.50, and the Fe–Fe pairs at 3.69 Å that are opposed in this order have a mean cosine of −0.50.", "In a classical Monte Carlo (UppASD) the cooled state orders at 8.0 K, against 126 K in mean field. Since that state isn't the collinear order that was calculated, neither of its temperatures is given as a value. Many other orders have almost the same energy, and the order in which the simulated sample began may only be frozen in, so the Monte Carlo's figure is an upper bound. In a ferrimagnet the Curie–Weiss temperature describes only the susceptibility far above the transition, and says little about the transition itself.", "The remaining notes are on the crystal's structure and ground state.", "The magnetic order is undecided, since the lowest states are too close to rank with confidence.", "The gap depends on the order: in r²SCAN+U and on the same k-points, another state, with opposed spins and no net moment, has a gap that is 0.24 eV wider.", "A non-collinear magnetic order, of which none was calculated, is likely to be lower.", "In its magnetic order, a distortion shifts atoms by up to 0.02 Å, which is averaged out in the structure that is given."]}, "run_times": {"this_property": ["r²SCAN+U single point, 2 runs (18 atoms, 50 k-points, spin-polarised): 12 to 32 s each on 4 vCPUs (Intel Xeon).", "r²SCAN+U single point, 12 runs (36 atoms, spin-polarised): from 7 s to 43 s (both of those: 24 k-points) on 16 vCPUs, summing to 3.2 min.", "UppASD, classical Heisenberg Monte Carlo temperature scan with the model's ground state (3 spins and 24 couplings per cell, supercells of some thousands of spins): 26 s on 16 vCPUs (Intel Xeon).", "Together these used 62 vCPU-minutes."]}}